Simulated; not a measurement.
{"molecule": "AlMe2(CH2SiMe3)", "what": "The cross section and rate for the ionisation of dimethyl(trimethylsilylmethyl)aluminium by electrons, with its polarisability, in the gas", "formula": "C6H17AlSi", "ligands": {"Me": "methyl", "CH2SiMe3": "trimethylsilylmethyl"}, "about": "Each species is calculated as one molecule in vacuum, in its lowest form found. Molecules are chosen to fill series, and some have never been made.", "series": ["The ions of MMe2(CH2SiMe3), in the gas", "The ions of AlMe2X, in the gas"], "method": {"structure": "The lowest form found of the neutral, a singlet, from starts that the learned potential OrbMol-v2 proposed. It was relaxed in ωB97X-D3(BJ), in PySCF.", "cross_section": "The binary-encounter-Bethe (BEB) model of Kim and Rudd (Phys. Rev. A 50, 3954), a formula with no fitted constant, on the binding and kinetic energies of Hartree–Fock orbitals from PySCF 2.15.1. Those are in def2-TZVP. The level with the largest share (98%) of the orbital that ωB97X-D3(BJ)'s ion lacks is moved to ωB97M-V's vertical ionisation energy, as is any that lies above that, and the others keep Hartree–Fock's energies, which are often too deep. The rates depend strongly on those levels, so they're rougher than the peak. It's the total over all the ions that a collision gives, but leaves out excitation followed by autoionisation. Orbitals of like energies are listed together. Atoms beyond Ne have that basis uncontracted, and SBKJC core potentials, after Huo and Kim (Chem. Phys. Lett. 319, 576). Ionisation from those cores is left out.", "on_G₀W₀'s_levels": "The same sum, on ωB97X-D3(BJ)'s orbitals in that basis, with their binding energies from PySCF's G₀W₀ (density-fitted, by analytic continuation), and with no level moved. Each estimates a band of the photoelectron spectrum, without spin–orbit coupling, though beyond about 20 eV a real band often breaks up into satellites. Levels that DFT puts deeper than 40 eV only keep DFT's energies, and are marked so. A level's make-up is Löwdin's, in the free atoms' orbitals.", "dipole_and_polarisability": "ωB97M-V without its VV10 term, in PySCF, with all electrons in x2c-TZVPPall and diffuse functions. The polarisability is the electronic part alone, from the dipole in small static fields."}, "checks_against_measurements": ["On 13 measured peak cross sections of main-group molecules (etchants, CO2 and halides of Si, Ga, Ge and Sn), BEB on Hartree–Fock's levels is off by a mean of 1.54 Å² (20.6%), and it misses the limits that were set beforehand (20% in values, 50% in their differences, and 85% of those with the right sign). Its mean signed error is -9.8%, and its largest is 3.71 Å². Its differences between related molecules are 38% off, and 10 of the 11 that are clearly not zero have the right sign. On those 13, BEB on G₀W₀'s levels is off by 22.7%, and misses the limits too. On 7 more (alcohols, oxides of nitrogen and C2H2), which are too few to judge, the two are off by 12.5% and 20.6%, or 16.1% and 19.5% with a rough value for SiMe4.", "The rates, and the cross sections away from the peak, aren't checked.", "On 240 measured photoelectron bands up to 20 eV, of 50 small closed-shell molecules with no metal (matched in order), G₀W₀ is off by a mean of 0.24 eV (1.6%) and at most 1.0 eV, which passes the limit of 3% that was set beforehand. On 58 measured first bands of closed shells, many with heavy atoms, G₀W₀ is off by a mean of 0.15 eV (1.3%) and at most 0.5 eV, which passes the limit of 3% that was set beforehand. Radicals' aren't checked.", "On 16 measured polarisabilities (of hydrides, halides, three metallocenes and OsO4), ωB97M-V is off by a mean of 0.31 Å³ (3.6%), which passes the limit of 6% that was set beforehand, as do its trends. It had no case like this one, so this counts as unchecked."], "vertical_ionisation_energy_eV": {"ωB97M-V": 9.06, "PBE0-D3(BJ)": 8.75, "r²SCAN-D4": 8.56, "B2GP-PLYP-D3(BJ)": 9.01, "CCSD(T)": 9.15}, "Hartree–Fock_orbitals_[binding_eV,kinetic_eV,electrons]": [[10.0, 28.3, 2, "moved to the ionisation energy"], [10.6, 27.5, 2], [11.6, 28.8, 4], [12.2, 26.3, 2], [13.7, 22.5, 2], [14.3, 25.5, 10], [14.7, 24.5, 4], [15.2, 23.6, 4], [15.6, 22.6, 4], [16.9, 20.7, 2], [24.4, 32.4, 4], [25.0, 32.1, 6], [26.5, 27.0, 2], [304.5, 435.9, 12]], "BEB_cross_section_Å²": {"10 eV": 0.169, "12 eV": 0.8, "15 eV": 2.86, "20 eV": 8.65, "30 eV": 16.5, "50 eV": 22.6, "70 eV": 23.6, "100 eV": 22.6, "200 eV": 17.5, "500 eV": 10.0, "1000 eV": 6.01}, "its_peak": {"eV": 70, "Å²": 23.6}, "BEB_rate_coefficient_for_Maxwellian_electrons_m³_per_s": {"kT = 2 eV": {"value": 5.2e-16, "with_the_methods'_highest_and_lowest_ionisation_energies": [5.1e-16, 6.1e-16]}, "kT = 3 eV": {"value": 4.4e-15, "with_the_methods'_highest_and_lowest_ionisation_energies": [4.3e-15, 4.8e-15]}, "kT = 5 eV": {"value": 3e-14, "with_the_methods'_highest_and_lowest_ionisation_energies": [3e-14, 3.2e-14]}, "kT = 10 eV": {"value": 1.6e-13, "with_the_methods'_highest_and_lowest_ionisation_energies": [1.6e-13, 1.7e-13]}}, "on_G₀W₀'s_levels": {"G₀W₀_levels_[binding_eV,kinetic_eV,electrons,make-up]": [[9.4, 29.2, 2, "79% C 2p"], [10.0, 28.3, 2, "77% C 2p"], [10.8, 29.4, 4, "69% C 2p"], [11.4, 26.9, 2, "68% C 2p"], [12.8, 23.4, 2, "64% C 2p, 20% H 1s"], [13.5, 26.5, 8, "59% C 2p, 39% H 1s"], [13.7, 24.5, 4, "60% C 2p, 36% H 1s"], [14.1, 24.5, 4, "60% C 2p, 34% H 1s"], [14.5, 23.3, 4, "59% C 2p, 32% H 1s"], [14.7, 22.1, 2, "59% C 2p, 30% H 1s"], [15.5, 21.1, 2, "59% C 2p, 20% Si 3s"], [21.0, 33.2, 2, "52% C 2s, 30% H 1s"], [21.8, 32.9, 6, "51% C 2s, 38% H 1s"], [22.1, 33.2, 2, "51% C 2s, 37% H 1s"], [23.1, 26.9, 2, "47% C 2s, 30% H 1s"], [278.6, 435.5, 12, "99% C 1s", "DFT's"]], "BEB_cross_section_Å²": {"10 eV": 0.105, "12 eV": 1.09, "15 eV": 3.96, "20 eV": 10.5, "30 eV": 19.2, "50 eV": 25.4, "70 eV": 26.2, "100 eV": 24.9, "200 eV": 19.1, "500 eV": 10.9, "1000 eV": 6.5}, "its_peak": {"eV": 67, "Å²": 26.3}, "BEB_rate_coefficient_for_Maxwellian_electrons_m³_per_s": {"kT = 2 eV": 6.5e-16, "kT = 3 eV": 5.5e-15, "kT = 5 eV": 3.7e-14, "kT = 10 eV": 1.9e-13}, "agreement": "Its first level, at 9.37 eV, is 3% above ωB97M-V's vertical ionisation energy. Its peak is 11% above that on Hartree–Fock's levels, and its rate at kT = 3 eV is 25% above theirs."}, "in_ωB97M-V": {"dipole_moment_D": 0.43, "mean_polarisability_Å³": 18.9}, "atoms_in_ωB97X-D3(BJ)_Å": "Al 0.000 0.000 0.000; C -0.350 -1.793 0.703; H -0.916 -2.389 -0.036; H -0.947 -1.783 1.630; H 0.580 -2.352 0.904; C 1.494 0.291 -1.226; H 2.448 0.355 -0.672; H 1.396 1.226 -1.803; H 1.606 -0.540 -1.943; C -3.830 -0.026 0.287; Si -2.688 1.186 -0.572; C -3.616 2.763 -0.975; C -2.112 0.401 -2.191; C -1.175 1.475 0.478; H -3.307 -0.967 0.519; H -4.701 -0.269 -0.343; H -4.204 0.392 1.235; H -3.968 3.253 -0.053; H -4.494 2.562 -1.610; H -2.969 3.477 -1.508; H -1.623 -0.579 -2.037; H -1.397 1.050 -2.723; H -2.962 0.213 -2.867; H -1.459 1.499 1.543; H -0.711 2.438 0.210", "run_times": ["ωB97X-D3(BJ) relaxations of a neutral species, with its vibrations, and its single points in four functionals and with spin–orbit coupling, and its ions at that structure, its Hartree–Fock orbitals and its dipole in small fields, in PySCF (25 atoms): 661 s on 8 vCPUs (AMD EPYC).", "ωB97X-D3(BJ) single points of a neutral and its cation, with the neutral's Hartree–Fock orbitals and G0W0 levels, in PySCF (25 atoms): 190 s on 8 vCPUs (Intel Xeon)."]}